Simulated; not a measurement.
{"formula": "C2HK5N4", "space_group": "P4/ncc", "property": "refractive index and optical absorption", "method": {"name": "r²SCAN+rVV10 by independent particles, moved to HSE06's gap, without excitons, local fields, phonons or spin–orbit coupling", "program": "dft", "known_error": "In our tests on 54 crystals with direct gaps over 1.2 eV, it missed the refractive index measured below the gap by 3% on average, while Abbe numbers were about a quarter too high, and absorption near the edge was often only half the measured."}, "notes": ["Local fields, which are strong in a molecule or a molecular ion, would lower the index most along its bonds, and can halve the birefringence.", "The remaining notes are on the crystal's structure and ground state.", "The gap in r²SCAN+rVV10 is typically 20 to 30% too narrow, by our tests."], "structure": {"origin_choice": 2, "cell": {"a": 8.982, "c": 10.915}, "sites": [["K", "4c", 0.25, 0.25, 0.1509], ["K", "16g", 0.0442, 0.6453, 0.1019], ["C", "8f", 0.1037, 0.8963, 0.25], ["N", "16g", 0.0551, 0.6532, 0.8478], ["H", "4c", 0.25, 0.25, 0.4023]], "relaxed_in": "r²SCAN+rVV10", "starting_structure": "a measured one from the Crystallography Open Database"}, "values": {"refractive_index_at_long_wavelengths": 1.68, "electronic_permittivity": 2.81, "refractive_index_at_589_nm": 1.71, "refractive_index_at_589_nm_by_polarisation": {"across c": 1.62, "along c": 1.86}, "birefringence_at_long_wavelengths": 0.221, "birefringence_at_589_nm": 0.243, "abbe_number": 31, "onset_of_direct_absorption_at_1_per_μm_eV": 5.39, "onset_above_band_gap_eV": 0.11, "onset_of_direct_absorption_at_10_per_μm_eV": 5.76, "direct_absorption_at_589_nm_per_μm": 0, "efficiency_of_an_ideal_solar_cell_0.5_μm_thick_by_direct_absorption_percent": 0.0}, "ground_state": {"method": "r²SCAN+rVV10", "program": "dft", "energy_above_hull_meV_per_atom": 0, "magnetic_order": "none"}, "notes_on_the_results": {"notes": ["Every transition is moved up by 0.81 eV, which makes the least direct gap 5.27 eV, as in HSE06. That is also its band gap.", "The transition across r²SCAN+rVV10's least direct gap, at Γ, is weak: its Kane energy 2|p|²/m is 0.01 eV, as a mean over polarisations (0.02 across c and 0.00 along c). That is summed over the 2 transitions within about 0.03 eV of the lowest. The first transition at that point whose mean Kane energy is 1 eV or more lies 0.63 eV higher.", "The polarisations' onsets lie close together: their spread, from where one reaches 1 per μm to where all do, is 0.02 eV.", "Up to 12 eV, the mean ε₂, smoothed by 0.1 eV, has peaks of 5.1 at 6.6 eV, 2.6 at 7.6 eV, 2.1 at 10.5 eV and 2.0 at 11.3 eV.", "The onsets share the error of HSE06's gap. In our tests on crystals other than halides to which it gave 4 to 6 eV, HSE06 missed 14 measured band gaps by 0.4 eV on average, nearly always too narrow, and 28 edges of absorption by as much, either way."]}, "run_times": {"this_property": ["HSE06 single point with band energies (48 atoms, 8 k-points, bands at 3 k-points): 27 s on 32 vCPUs (AMD EPYC).", "r²SCAN+rVV10 single point with independent-particle optics (48 atoms, 36 k-points, 18-point k-mesh for the optics, 320 bands, k·p interpolation between the k-points): 46 s on 16 vCPUs (AMD EPYC).", "r²SCAN+rVV10 single point with independent-particle optics (48 atoms, 36 k-points, 1 k-point for the optics, 93 empty bands): 32 s on 16 vCPUs (AMD EPYC).", "Together these used 35 vCPU-minutes."]}}